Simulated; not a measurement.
{"material": "Ni₃Sn₄ on In₂AsP(001)", "family": "metallic compounds on III–V and II–VI semiconductors", "design": {"semiconductor": "In2AsP", "face": "(001)", "contact": "Ni3Sn4"}, "name": "Ni₃Sn₄ on In₂AsP(001)", "semiconductor": "In2AsP", "semiconductor_face": "(001)", "contact": "Ni3Sn4", "contact_structure": "relaxed from COD 2106093", "contact_space_group": "C2/m", "spin": "none, so any magnetic order is left out", "terminating_element": null, "segregated_element": null, "method": "Periodic cells of alternating semiconductor and contact, each with two interfaces and its own orientation of the contact, which takes the strain. The learned potential PET-MAD chose each cell's endings and arrangement. Our DFT code then relaxed all but the semiconductor's middle in r²SCAN (PAW, 480 eV). A barrier joins r²SCAN's Fermi level to the bulk's HSE06 band edges through the electrostatic potential in that middle, with spin–orbit coupling in the valence edge. It and the interface energy are means of the cell's two interfaces. The interface energy is against the bulk semiconductor and the strained contact, whose strain energy is the learned potential's, at the chemical potentials given, which are in the middle of any range that is left free, and against the pure element for any added atoms. That with no reservoir has each cell at the potentials that favour it least, of those that the two crystals allow with the difference between the two mixed elements held as given. A relaxation has settled once its forces are under 0.12 eV/Å and the next step promises under 0.03 eV, or once they are under 0.35 eV/Å and two steps have gained under 0.03 eV.", "check_against_measurements": {"summary": "This method failed its comparison with measurements on such contacts. Against 47 published barriers of cleanly laid contacts on III–V crystals, nearly all pure metals and two on an antimony-covered face, it was 0.30 eV off (root mean square), and 0.19 eV too low on average. The difference between two contacts on one crystal was 0.22 eV off, which is worse than the 0.17 eV of predicting none, though the difference between two semiconductors under one metal did beat that. These compounds, the ordered alloys and interface energies are unchecked. So these values are this method's, and aren't known to be a real contact's.", "properties": {}}, "notes": ["with one cell, the barrier is that of the arrangement found, and another search could give a different one", "arsenic's chemical potential is against its layers as r²SCAN relaxed them, which lie much further apart than in grey arsenic", "every interface is clean and at 0 K; the search lets the outer 3 to 4 Å of each crystal mix, which for a reactive metal can take up most or all of the contact, as that may be only 11 Å thick", "the search is short and can miss the lowest arrangement, and the barriers have no image lowering or band bending", "the k-mesh is shifted to leave out the zone's centre, so states at a band's very edge aren't sampled; a negative barrier means that the Fermi level lies in the band, and its size is rough", "VASP supplied the band edges' small steps from the k-mesh to the true extrema, and the spin–orbit shift", "the two mixed elements' chemical potentials differ as the energies of formation of InAs and InP do, or as nearly as the contact allows", "In₂AsP is an ordered crystal, which stands for the alloy with equal parts"], "caution": "Some of these results are doubtful; see the notes after them.", "electron_barrier_eV": 0.05, "hole_barrier_eV": 0.7, "hse06_band_gap_eV": 0.75, "interface_energy_J_per_m2": 0.79, "interface_energy_with_no_reservoir_J_per_m2": 0.9, "values_are": "means over the cells", "cells_without_a_result": 0, "barrier_standard_error_eV": 0.14, "barrier_standard_error_is": "from the 0.14 eV by which such a contact's cells usually scatter", "chemical_potentials_against_the_elements_eV": {"In": -0.37, "As": -0.39, "P": -0.37, "Ni": -0.29, "Sn": -0.21}, "cells": [{"contact_face": "(001)", "contact_strains_percent": [-1.2, -1.4], "area_angstrom2": 72.2, "formula": "As20In40Ni26P18Sn36", "electron_barrier_eV": 0.05, "hole_barrier_eV": 0.7, "interface_energy_J_per_m2": 0.79, "rough_electron_barriers_at_the_semiconductors_upper_and_lower_faces_from_the_field_in_its_middle_eV": [-0.01, 0.12], "k_mesh": [4, 4, 1], "largest_force_eV_per_angstrom": 0.055, "relaxation_settled": true, "thickest_mixed_layer_angstrom": 0.0, "contact_atoms": 62, "contact_atoms_over_3.6_angstrom_from_the_semiconductors": 46, "structure_from_the_learned_potential": {"lattice_angstrom": [[8.495, 0.0, 0.0], [0.0, 8.496, 0.0], [1.768, -0.796, 45.209]], "species": ["Sn", "Sn", "Sn", "Sn", "Sn", "Sn", "Ni", "Ni", "Ni", "Sn", "Sn", "Sn", "Ni", "Sn", "Ni", "Ni", "Sn", "Sn", "P", "P", "In", "In", "In", "In", "As", "As", "As", "As", "In", "In", "In", "In", "P", "P", "P", "P", "In", "In", "In", "In", "As", "As", "As", "As", "In", "In", "In", "In", "P", "P", "P", "P", "In", "In", "In", "In", "As", "As", "As", "As", "In", "In", "In", "In", "P", "P", "P", "P", "In", "In", "In", "In", "As", "As", "As", "As", "In", "In", "In", "In", "P", "P", "P", "P", "In", "In", "In", "In", "As", "As", "As", "As", "In", "In", "In", "In", "Ni", "Sn", "Sn", "Sn", "Ni", "Sn", "Sn", "Sn", "Ni", "Ni", "Ni", "Sn", "Sn", "Sn", "Sn", "Sn", "Sn", "Ni", "Ni", "Ni", "Ni", "Ni", "Ni", "Sn", "Sn", "Sn", "Sn", "Sn", "Sn", "Ni", "Ni", "Ni", "Sn", "Sn", "Sn", "Sn", "Sn", "Sn", "Ni", "Ni", "Ni", "Ni", "Ni", "Ni"], "cartesian_positions_angstrom": [[3.306, 1.588, -17.802], [6.116, 7.194, -17.815], [0.542, 4.323, -17.767], [0.938, 7.706, -17.32], [6.71, 2.048, -17.303], [3.889, 4.957, -17.183], [7.871, 6.012, -16.288], [4.997, 0.491, -16.259], [2.316, 3.316, -16.093], [6.303, 4.347, -15.316], [3.221, 7.468, -15.226], [0.784, 1.592, -15.211], [6.516, 1.85, -14.782], [6.715, 7.731, -14.754], [0.743, 7.574, -14.752], [3.856, 4.833, -14.572], [1.169, 5.09, -14.543], [3.988, 2.154, -14.38], [4.815, 6.494, -13.406], [7.85, 2.119, -13.146], [0.152, 8.273, -12.248], [4.198, 4.202, -12.044], [8.484, 4.321, -12.007], [4.271, 0.218, -12.007], [6.489, 8.493, -10.572], [2.126, 8.489, -10.509], [6.326, 4.29, -10.5], [2.108, 4.241, -10.456], [6.35, 6.429, -8.955], [6.391, 2.108, -8.982], [2.134, 6.387, -8.929], [2.111, 2.103, -8.928], [8.495, 6.372, -7.501], [8.495, 2.124, -7.501], [4.247, 6.372, -7.501], [4.247, 2.124, -7.501], [0.0, 0.0, -6.048], [8.495, 4.248, -6.048], [4.247, 0.0, -6.048], [4.247, 4.248, -6.048], [6.371, 8.496, -4.501], [6.371, 4.248, -4.501], [2.124, 8.496, -4.501], [2.124, 4.248, -4.501], [6.371, 6.372, -2.952], [6.371, 2.124, -2.952], [2.124, 6.372, -2.952], [2.124, 2.124, -2.952], [8.495, 6.372, -1.5], [8.495, 2.124, -1.5], [4.247, 6.372, -1.5], [4.247, 2.124, -1.5], [0.0, 0.0, -0.047], [8.495, 4.248, -0.047], [4.247, 0.0, -0.047], [4.247, 4.248, -0.047], [6.371, 8.496, 1.5], [6.371, 4.248, 1.5], [2.124, 8.496, 1.5], [2.124, 4.248, 1.5], [6.371, 6.372, 3.048], [6.371, 2.124, 3.048], [2.124, 6.372, 3.048], [2.124, 2.124, 3.048], [8.495, 6.372, 4.501], [8.495, 2.124, 4.501], [4.247, 6.372, 4.501], [4.247, 2.124, 4.501], [0.0, 0.0, 5.954], [8.495, 4.248, 5.954], [4.247, 0.0, 5.954], [4.247, 4.248, 5.954], [6.371, 8.496, 7.501], [6.371, 4.248, 7.501], [2.124, 8.496, 7.501], [2.124, 4.248, 7.501], [6.387, 6.376, 9.046], [6.358, 2.116, 9.037], [2.1, 6.38, 9.039], [2.117, 2.12, 9.05], [4.238, 6.376, 10.454], [4.248, 2.11, 10.498], [8.474, 2.085, 10.511], [0.005, 6.393, 10.549], [4.232, 4.271, 11.892], [8.461, 4.218, 11.928], [4.279, 8.466, 11.923], [0.026, 0.016, 12.051], [2.11, 3.983, 13.444], [6.34, 4.459, 13.476], [2.214, 8.383, 13.584], [6.346, 0.095, 13.6], [5.738, 2.333, 14.852], [2.05, 6.107, 14.943], [2.739, 1.988, 15.168], [5.975, 6.514, 15.176], [4.36, 2.706, 17.12], [4.104, 5.4, 17.164], [1.324, 8.354, 17.33], [7.031, 2.621, 17.356], [1.555, 5.821, 17.376], [7.546, 5.846, 17.644], [1.752, 3.266, 17.76], [4.661, 0.258, 17.825], [5.841, 4.352, 18.794], [3.082, 7.177, 18.881], [0.224, 1.549, 18.877], [7.051, 8.314, 19.592], [4.184, 2.691, 19.723], [1.399, 5.566, 19.871], [4.786, 6.071, 20.382], [1.96, 0.425, 20.394], [7.576, 3.276, 20.401], [4.574, 0.198, 20.533], [7.366, 5.878, 20.47], [1.716, 3.04, 20.517], [0.549, 4.72, 22.185], [3.391, 1.875, 22.172], [6.236, 7.538, 22.161], [6.013, 1.656, 22.272], [0.339, 7.343, 22.292], [3.186, 4.494, 22.309], [3.736, 7.868, 22.935], [6.56, 5.056, 22.938], [0.894, 2.219, 22.929], [2.1, 6.244, 23.885], [4.937, 3.406, 23.873], [7.746, 0.593, 23.872], [0.476, 4.61, 24.835], [3.303, 1.779, 24.83], [6.117, 7.457, 24.84], [6.67, 2.335, 25.461], [0.994, 7.985, 25.433], [3.847, 5.145, 25.467], [3.631, 7.791, 25.604], [6.455, 4.964, 25.597], [0.82, 2.106, 25.579], [8.152, 3.785, 27.202], [2.484, 0.96, 27.269], [5.285, 6.643, 27.292]]}, "structure_relaxed_in_r2scan": {"lattice_angstrom": [[8.495, 0.0, 0.0], [0.0, 8.496, 0.0], [1.74, -0.823, 45.258]], "species": ["Sn", "Sn", "Sn", "Sn", "Sn", "Sn", "Ni", "Ni", "Ni", "Sn", "Sn", "Sn", "Ni", "Sn", "Ni", "Ni", "Sn", "Sn", "P", "P", "In", "In", "In", "In", "As", "As", "As", "As", "In", "In", "In", "In", "P", "P", "P", "P", "In", "In", "In", "In", "As", "As", "As", "As", "In", "In", "In", "In", "P", "P", "P", "P", "In", "In", "In", "In", "As", "As", "As", "As", "In", "In", "In", "In", "P", "P", "P", "P", "In", "In", "In", "In", "As", "As", "As", "As", "In", "In", "In", "In", "P", "P", "P", "P", "In", "In", "In", "In", "As", "As", "As", "As", "In", "In", "In", "In", "Ni", "Sn", "Sn", "Sn", "Ni", "Sn", "Sn", "Sn", "Ni", "Ni", "Ni", "Sn", "Sn", "Sn", "Sn", "Sn", "Sn", "Ni", "Ni", "Ni", "Ni", "Ni", "Ni", "Sn", "Sn", "Sn", "Sn", "Sn", "Sn", "Ni", "Ni", "Ni", "Sn", "Sn", "Sn", "Sn", "Sn", "Sn", "Ni", "Ni", "Ni", "Ni", "Ni", "Ni"], "cartesian_positions_angstrom": [[3.335, 1.614, -17.812], [6.14, 7.212, -17.832], [0.547, 4.335, -17.776], [0.949, 7.719, -17.33], [6.729, 2.045, -17.328], [3.893, 4.972, -17.21], [7.858, 6.025, -16.32], [5.016, 0.475, -16.289], [2.317, 3.336, -16.118], [6.318, 4.354, -15.328], [3.238, 7.467, -15.253], [0.797, 1.596, -15.231], [6.521, 1.843, -14.799], [6.716, 7.716, -14.743], [0.751, 7.584, -14.781], [3.852, 4.828, -14.588], [1.135, 5.102, -14.558], [3.985, 2.136, -14.391], [4.789, 6.502, -13.401], [7.845, 2.098, -13.152], [0.172, 8.268, -12.292], [4.173, 4.202, -12.065], [8.484, 4.31, -12.044], [4.236, 0.218, -12.018], [6.48, 8.499, -10.596], [2.11, 8.475, -10.491], [6.326, 4.295, -10.521], [2.093, 4.226, -10.455], [6.345, 6.436, -8.972], [6.391, 2.106, -8.998], [2.134, 6.367, -8.936], [2.113, 2.094, -8.932], [8.495, 6.372, -7.501], [8.495, 2.124, -7.501], [4.247, 6.372, -7.501], [4.247, 2.124, -7.501], [0.0, 0.0, -6.048], [8.495, 4.248, -6.048], [4.247, 0.0, -6.048], [4.247, 4.248, -6.048], [6.371, 8.496, -4.501], [6.371, 4.248, -4.501], [2.124, 8.496, -4.501], [2.124, 4.248, -4.501], [6.371, 6.372, -2.952], [6.371, 2.124, -2.952], [2.124, 6.372, -2.952], [2.124, 2.124, -2.952], [8.495, 6.372, -1.5], [8.495, 2.124, -1.5], [4.247, 6.372, -1.5], [4.247, 2.124, -1.5], [0.0, 0.0, -0.047], [8.495, 4.248, -0.047], [4.247, 0.0, -0.047], [4.247, 4.248, -0.047], [6.371, 8.496, 1.5], [6.371, 4.248, 1.5], [2.124, 8.496, 1.5], [2.124, 4.248, 1.5], [6.371, 6.372, 3.048], [6.371, 2.124, 3.048], [2.124, 6.372, 3.048], [2.124, 2.124, 3.048], [8.495, 6.372, 4.501], [8.495, 2.124, 4.501], [4.247, 6.372, 4.501], [4.247, 2.124, 4.501], [0.0, 0.0, 5.954], [8.495, 4.248, 5.954], [4.247, 0.0, 5.954], [4.247, 4.248, 5.954], [6.371, 8.496, 7.501], [6.371, 4.248, 7.501], [2.124, 8.496, 7.501], [2.124, 4.248, 7.501], [6.392, 6.378, 9.053], [6.362, 2.114, 9.045], [2.098, 6.38, 9.042], [2.128, 2.121, 9.059], [4.236, 6.392, 10.449], [4.257, 2.119, 10.507], [8.48, 2.096, 10.505], [0.008, 6.408, 10.545], [4.242, 4.291, 11.904], [8.458, 4.23, 11.927], [4.266, 8.47, 11.942], [0.025, 0.031, 12.053], [2.106, 4.035, 13.421], [6.351, 4.474, 13.47], [2.193, 8.448, 13.6], [6.346, 0.079, 13.583], [5.793, 2.332, 14.863], [2.059, 6.15, 14.943], [2.82, 2.079, 15.13], [5.972, 6.507, 15.206], [4.347, 2.724, 17.123], [4.099, 5.394, 17.148], [1.326, 8.315, 17.383], [7.071, 2.645, 17.345], [1.56, 5.801, 17.373], [7.549, 5.875, 17.69], [1.773, 3.255, 17.785], [4.644, 0.272, 17.827], [5.837, 4.351, 18.794], [3.099, 7.144, 18.895], [0.234, 1.547, 18.893], [7.038, 8.317, 19.607], [4.19, 2.678, 19.728], [1.399, 5.552, 19.866], [4.797, 6.059, 20.395], [1.965, 0.398, 20.404], [7.554, 3.258, 20.388], [4.564, 0.186, 20.555], [7.377, 5.863, 20.481], [1.704, 3.022, 20.517], [0.562, 4.724, 22.188], [3.41, 1.889, 22.195], [6.24, 7.538, 22.174], [6.03, 1.657, 22.269], [0.355, 7.348, 22.283], [3.202, 4.507, 22.309], [3.734, 7.86, 22.944], [6.563, 5.055, 22.944], [0.896, 2.218, 22.926], [2.093, 6.233, 23.908], [4.928, 3.397, 23.884], [7.748, 0.572, 23.874], [0.466, 4.586, 24.849], [3.281, 1.771, 24.861], [6.106, 7.432, 24.856], [6.653, 2.303, 25.49], [0.971, 7.959, 25.457], [3.83, 5.117, 25.496], [3.613, 7.767, 25.621], [6.43, 4.92, 25.614], [0.787, 2.076, 25.582], [8.14, 3.775, 27.226], [2.496, 0.951, 27.287], [5.281, 6.648, 27.298]]}}], "notes_on_the_results": {"notes": ["at electron barriers under 0.10 eV the Fermi level is inside r²SCAN's own conduction band, whose electrons may hold the barrier up", "the search could add or remove atoms at the chemical potentials given, as if from a reservoir, and the interface energy includes what that gained; had the two crystals been their only source, with pure elements left over or the alloy's proportions shifted, the same cells would give 0.90 J/m², or less if those elements reacted in turn", "along (001) this ordered alloy is a stack of pure planes, and the search tried only three of each face's four endings, so which parent compound's layer meets the contact, and a surplus of up to a plane, may come from that limit or from only a slight preference"]}, "run_times": ["structure search with the learned potential PET-MAD (140 atoms): 906 s on 16 vCPUs (AMD EPYC).", "r²SCAN relaxation in our DFT code (140 atoms): 172 s on 16 vCPUs (AMD EPYC).", "r²SCAN single point in our DFT code (140 atoms): 721 s on 60 vCPUs (Intel Xeon)."]}